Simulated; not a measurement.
{"material": "amorphous Al₁O₁.₀₉N₀.₂₇ on monolayer WS₂", "family": "amorphous insulators on monolayer channels", "design": {"channel": "WS2", "host": "Al", "guest": null, "share": 0.4, "nitrogen": 0.2}, "what": "one periodic stack of amorphous Al₁O₁.₀₉N₀.₂₇ and monolayer WS₂, with two interfaces", "formula": "Al59W12H8N17O67S24", "method": "A stack is periodic, with one perfect trigonal prismatic sheet of 12 formula units between the two faces of a film of the insulator. The film was melted and quenched alone by the learned potential PET-MAD, with every mass set to 25 u, and four hydrogens on each face, which extra anions balance (two H₂O in an oxide). Restraints kept it within 21 Å, the anions apart, and each hydrogen on an anion near its face. That potential, with D3's dispersion, laid the sheet on the film and set the stack's height. Then r²SCAN+rVV10 relaxed its atoms for up to about eight steps at Γ, and r²SCAN at one other k-point lined up the sheet and the film's middle by the potentials at their atoms. The insulator's edges are medians over 6 cells of the glass alone, which PET-MAD quenched and r²SCAN relaxed. They are from PBE0 with 1/ε∞ of exact exchange, in one snapshot of PET-MAD's zero-point and 300 K vibrations. The sheet is cut from the 2H crystal, as r²SCAN+rVV10 relaxes that. Its edges are the free sheet's in HSE06, each moved as spin–orbit coupling moves r²SCAN's. The code is our DFT code, but for the crystal, the spin–orbit shifts and the glass's ε∞, which are VASP's.", "check_against_measurements": {"summary": "This method failed its check, against 20 barriers for holes by photoemission on MoS₂ and WS₂ of one or more layers. A change of insulator was 1.31 eV off (root mean square), where 0.5 was allowed and predicting no change gives 1.28. The values were 1.0 eV off, and the worst, one each of TiO₂ and ZnO, 2.5 eV. Three changes of channel on silica were 0.95 eV off, against 0.57. Six conduction edges by internal photoemission were from 0.4 eV too low to 1.4 eV too high. These figures are from before hydrogen was tethered to the anions in the melt. The channel's gap, which the barrier for electrons subtracts, is unchecked, as are the density, the permittivity and the bonds.", "properties": {}}, "caveats": ["The barriers rest on the dipoles of the film's faces, which the potential and the assumed amount of hydrogen set, and the standard errors leave that out. The potential feels no long-range field, and nothing keeps a film unpolarised. So a stack's barriers are for the film's middle, between faces whose own can differ by 2 eV. An insulator that is grown on a sheet may meet it quite differently, and its screening of the sheet's gap isn't included.", "A stack has a gap if r²SCAN gives it over 0.3 eV at its one k-point. The others are averaged in, and the mean is unsound if they are the majority.", "By our own rule, a cell is partly crystallised if its cations' strongest Bragg peak is over half a perfect crystal's. Glassy ones have 0.15 to 0.4 of it, and some lie between.", "The hybrid's gaps of these glasses can miss those of real films by about 2 eV either way. Silica's is 9.9 eV against a measured 8.9 (Afanas'ev and Stesmans, 2000).", "The quick quench leaves defects in some films, such as molecules of water, or silicon with under four anions."], "against_photoemission": "This very pair wasn't compared. In the check's Al₂O₃ on monolayer WS₂, the barrier for holes is 0.32 eV above one group's measured value. Nitrogen moves the valence edge, and this design may miss by another amount.", "this_stack": {"electron_barrier_ev": 1.989, "hole_barrier_ev": 1.853, "r2scan_gap_at_one_k_point_ev": 1.618}, "mean_of_all_stacks": {"electron_barrier_ev": 1.687, "hole_barrier_ev": 2.151, "percent_with_a_gap": 100.0}, "partly_crystallised": false, "strongest_bragg_peak_of_the_cations": 0.187, "closest_pair_across_without_hydrogen": {"atoms": "S–Al", "angstrom": 2.66}, "hydrogens_on_no_anion": 0, "oxygens_with_two_or_more_hydrogens": 0, "quench_ps": 13.8, "structure_from_learned_potential": {"lattice_angstrom": [[10.97, 0.0, 0.0], [-5.485, 9.5, 0.0], [0.0, 0.0, 24.857]], "sites_fractional": [["W", 0.1367, 0.6637, 0.065], ["S", 0.8025, 0.3292, 0.0028], ["S", 0.8026, 0.3332, 0.1286], ["W", 0.3034, 0.9983, 0.0646], ["S", 0.9711, 0.6652, 0.0022], ["S", 0.9699, 0.664, 0.1275], ["W", 0.1364, 0.1657, 0.0648], ["S", 0.8055, 0.8338, 0.003], ["S", 0.8033, 0.8293, 0.1286], ["W", 0.3028, 0.4978, 0.065], ["S", 0.9678, 0.1633, 0.0029], ["S", 0.9718, 0.1656, 0.1288], ["W", 0.4693, 0.8301, 0.0664], ["S", 0.136, 0.4968, 0.0024], ["S", 0.1372, 0.4985, 0.1283], ["W", 0.4705, 0.3328, 0.0635], ["S", 0.1363, 0.999, 0.0027], ["S", 0.1359, 0.9978, 0.1268], ["W", 0.6376, 0.666, 0.0641], ["S", 0.3027, 0.3318, 0.0012], ["S", 0.3052, 0.3315, 0.127], ["W", 0.8039, 0.9976, 0.067], ["S", 0.4695, 0.666, 0.0023], ["S", 0.4707, 0.6627, 0.128], ["W", 0.6363, 0.1646, 0.0667], ["S", 0.3047, 0.831, 0.0025], ["S", 0.3012, 0.8319, 0.1278], ["W", 0.8036, 0.4983, 0.0644], ["S", 0.4718, 0.1641, 0.002], ["S", 0.4681, 0.1673, 0.1262], ["W", 0.9697, 0.8308, 0.0651], ["S", 0.6385, 0.4997, 0.0006], ["S", 0.6373, 0.4997, 0.1257], ["W", 0.9698, 0.3311, 0.0659], ["S", 0.6366, 0.9982, 0.0047], ["S", 0.6347, 0.9955, 0.1307], ["O", 0.1584, 0.7795, 0.4418], ["Al", 0.8169, 0.0772, 0.4252], ["O", 0.4083, 0.3461, 0.4045], ["Al", 0.7811, 0.189, 0.3121], ["O", 0.6317, 0.5135, 0.2976], ["O", 0.6182, 0.1823, 0.5523], ["O", 0.4698, 0.2502, 0.7593], ["O", 0.8398, 0.2244, 0.4645], ["O", 0.9083, 0.0672, 0.3633], ["O", 0.5269, 0.6486, 0.7627], ["Al", 0.8483, 0.2978, 0.8202], ["Al", 0.047, 0.9861, 0.4551], ["O", 0.1811, 0.1443, 0.3253], ["N", 0.5342, 0.449, 0.8307], ["Al", 0.4263, 0.0846, 0.7298], ["Al", 0.3554, 0.6097, 0.7518], ["N", 0.8993, 0.9764, 0.5912], ["O", 0.6734, 0.1064, 0.3736], ["Al", 0.9067, 0.7736, 0.7275], ["Al", 0.1829, 0.5509, 0.6536], ["O", 0.9105, 0.629, 0.3489], ["Al", 0.4913, 0.447, 0.7541], ["O", 0.028, 0.1652, 0.767], ["O", 0.8546, 0.5405, 0.4771], ["Al", 0.7731, 0.7925, 0.4019], ["Al", 0.4891, 0.6029, 0.6439], ["Al", 0.7765, 0.4929, 0.3056], ["N", 0.841, 0.8966, 0.7183], ["Al", 0.2159, 0.8443, 0.5181], ["O", 0.1148, 0.9396, 0.5097], ["Al", 0.5468, 0.2862, 0.8256], ["N", 0.533, 0.4703, 0.6815], ["O", 0.011, 0.4497, 0.8104], ["Al", 0.3017, 0.0207, 0.6241], ["O", 0.4495, 0.2015, 0.3222], ["O", 0.7148, 0.9407, 0.7961], ["Al", 0.0105, 0.8442, 0.8405], ["Al", 0.6113, 0.2786, 0.6027], ["O", 0.1401, 0.0075, 0.6088], ["O", 0.3509, 0.9588, 0.7832], ["Al", 0.8757, 0.0896, 0.5354], ["O", 0.2157, 0.2434, 0.8591], ["Al", 0.212, 0.8143, 0.7412], ["Al", 0.4606, 0.1972, 0.2515], ["O", 0.9463, 0.9675, 0.8516], ["N", 0.8697, 0.6683, 0.668], ["Al", 0.0469, 0.1555, 0.8379], ["Al", 0.696, 0.7862, 0.7652], ["Al", 0.9908, 0.8711, 0.5654], ["O", 0.5228, 0.0895, 0.2318], ["O", 0.4884, 0.1458, 0.8675], ["O", 0.5433, 0.6936, 0.5122], ["Al", 0.5586, 0.8426, 0.4772], ["Al", 0.3429, 0.7158, 0.3112], ["N", 0.6719, 0.8848, 0.4169], ["O", 0.9649, 0.2933, 0.3112], ["N", 0.1587, 0.6147, 0.3143], ["O", 0.7768, 0.6812, 0.7826], ["O", 0.4959, 0.7048, 0.3245], ["N", 0.1622, 0.3701, 0.3822], ["Al", 0.8443, 0.0649, 0.7446], ["O", 0.3556, 0.6125, 0.6806], ["Al", 0.4542, 0.5129, 0.5233], ["O", 0.159, 0.5313, 0.585], ["Al", 0.0741, 0.5277, 0.7442], ["Al", 0.2474, 0.3282, 0.4319], ["O", 0.6618, 0.3386, 0.416], ["O", 0.7713, 0.7972, 0.3293], ["O", 0.8043, 0.0906, 0.6754], ["O", 0.6733, 0.8636, 0.9061], ["Al", 0.3456, 0.4124, 0.8446], ["N", 0.3784, 0.4585, 0.5911], ["O", 0.9346, 0.8165, 0.4252], ["O", 0.6905, 0.464, 0.5866], ["O", 0.891, 0.6686, 0.8696], ["O", 0.3084, 0.412, 0.7642], ["Al", 0.0196, 0.6796, 0.6365], ["N", 0.4124, 0.8833, 0.4828], ["Al", 0.3159, 0.1691, 0.3738], ["O", 0.4089, 0.7978, 0.2433], ["O", 0.1325, 0.8683, 0.2854], ["Al", 0.0517, 0.6926, 0.2988], ["Al", 0.7276, 0.1963, 0.6936], ["O", 0.0997, 0.6324, 0.8943], ["Al", 0.5238, 0.0044, 0.5397], ["N", 0.1722, 0.9115, 0.8787], ["Al", 0.8297, 0.3739, 0.4465], ["N", 0.6774, 0.9668, 0.5321], ["Al", 0.5712, 0.1951, 0.3688], ["Al", 0.1294, 0.019, 0.2716], ["Al", 0.7864, 0.9804, 0.8608], ["O", 0.9765, 0.4852, 0.407], ["O", 0.7247, 0.3424, 0.6625], ["O", 0.9064, 0.5752, 0.2531], ["O", 0.2827, 0.4208, 0.4934], ["Al", 0.3387, 0.8963, 0.4181], ["O", 0.9283, 0.045, 0.4737], ["Al", 0.0698, 0.2171, 0.3408], ["O", 0.5775, 0.4712, 0.4962], ["O", 0.6441, 0.61, 0.3992], ["Al", 0.3818, 0.3344, 0.6397], ["O", 0.0546, 0.8183, 0.7714], ["O", 0.0614, 0.7455, 0.5716], ["Al", 0.6076, 0.6353, 0.3295], ["O", 0.2779, 0.1223, 0.2282], ["O", 0.348, 0.9411, 0.5733], ["Al", 0.8406, 0.9615, 0.2993], ["O", 0.301, 0.5349, 0.8629], ["N", 0.6959, 0.9973, 0.2856], ["Al", 0.58, 0.4417, 0.4267], ["Al", 0.1491, 0.3002, 0.7235], ["N", 0.2406, 0.6704, 0.7794], ["Al", 0.1755, 0.5783, 0.845], ["O", 0.9752, 0.0159, 0.2552], ["O", 0.1846, 0.1392, 0.4281], ["N", 0.0768, 0.4017, 0.6992], ["Al", 0.7347, 0.55, 0.8334], ["Al", 0.6913, 0.8098, 0.5588], ["Al", 0.7803, 0.9207, 0.6518], ["Al", 0.5672, 0.9657, 0.234], ["O", 0.0568, 0.2352, 0.5644], ["Al", 0.7118, 0.5067, 0.6576], ["O", 0.409, 0.8597, 0.3592], ["Al", 0.074, 0.457, 0.3556], ["Al", 0.9763, 0.6589, 0.4194], ["O", 0.8895, 0.1729, 0.8579], ["O", 0.7904, 0.2033, 0.7605], ["O", 0.2742, 0.9651, 0.6918], ["O", 0.5508, 0.0821, 0.6902], ["Al", 0.0729, 0.123, 0.6138], ["N", 0.1243, 0.6671, 0.6879], ["Al", 0.3384, 0.0022, 0.8484], ["O", 0.3964, 0.0761, 0.4054], ["O", 0.7227, 0.3123, 0.3132], ["O", 0.2008, 0.2365, 0.6658], ["N", 0.6287, 0.7676, 0.6265], ["O", 0.5357, 0.3535, 0.2168], ["Al", 0.1992, 0.4109, 0.5584], ["O", 0.4282, 0.2073, 0.6221], ["Al", 0.5909, 0.9062, 0.3539], ["Al", 0.7501, 0.5619, 0.5262], ["O", 0.7384, 0.3814, 0.8289], ["O", 0.8112, 0.741, 0.5389], ["H", 0.3353, 0.7932, 0.2202], ["H", 0.9085, 0.5458, 0.2169], ["H", 0.275, 0.1949, 0.2071], ["H", 0.5662, 0.4332, 0.2413], ["H", 0.1677, 0.9523, 0.9149], ["H", 0.1492, 0.7335, 0.9016], ["H", 0.5736, 0.8067, 0.9008], ["H", 0.9574, 0.6359, 0.8839]]}, "structure_after_r2scan": {"lattice_angstrom": [[10.97, 0.0, 0.0], [-5.485, 9.5, 0.0], [0.0, 0.0, 24.857]], "sites_fractional": [["W", 0.1171, 0.6622, 0.0644], ["S", 0.7827, 0.3276, 0.0017], ["S", 0.7838, 0.3314, 0.1283], ["W", 0.2839, 0.9969, 0.0642], ["S", 0.9514, 0.6634, 0.0013], ["S", 0.9501, 0.6622, 0.1272], ["W", 0.1168, 0.1637, 0.0647], ["S", 0.7863, 0.8317, 0.0018], ["S", 0.7833, 0.8272, 0.1284], ["W", 0.2834, 0.4961, 0.0646], ["S", 0.9489, 0.1619, 0.0019], ["S", 0.9516, 0.1638, 0.1286], ["W", 0.4496, 0.8285, 0.0656], ["S", 0.1163, 0.4947, 0.0016], ["S", 0.1171, 0.4962, 0.1281], ["W", 0.451, 0.3308, 0.0634], ["S", 0.116, 0.9971, 0.0019], ["S", 0.1158, 0.9952, 0.127], ["W", 0.6181, 0.6641, 0.0635], ["S", 0.2828, 0.3301, 0.0009], ["S", 0.2852, 0.33, 0.1273], ["W", 0.7845, 0.9955, 0.0659], ["S", 0.4494, 0.6637, 0.0013], ["S", 0.4512, 0.6613, 0.1277], ["W", 0.6164, 0.1633, 0.0659], ["S", 0.2849, 0.8294, 0.0017], ["S", 0.2819, 0.83, 0.1278], ["W", 0.7838, 0.4966, 0.0638], ["S", 0.4517, 0.1628, 0.001], ["S", 0.449, 0.165, 0.1262], ["W", 0.9498, 0.8288, 0.0647], ["S", 0.6181, 0.4974, 0.9999], ["S", 0.6179, 0.4982, 0.126], ["W", 0.95, 0.3292, 0.0651], ["S", 0.6171, 0.9969, 0.0037], ["S", 0.6164, 0.9939, 0.1299], ["O", 0.1629, 0.7786, 0.4422], ["Al", 0.8214, 0.0753, 0.4256], ["O", 0.4124, 0.3442, 0.4043], ["Al", 0.7847, 0.1889, 0.3124], ["O", 0.6403, 0.5155, 0.2952], ["O", 0.6233, 0.1828, 0.5513], ["O", 0.4772, 0.2512, 0.76], ["O", 0.8434, 0.2238, 0.4628], ["O", 0.9104, 0.0653, 0.3629], ["O", 0.5329, 0.6505, 0.7632], ["Al", 0.8556, 0.301, 0.82], ["Al", 0.0514, 0.9848, 0.4554], ["O", 0.1822, 0.1389, 0.3256], ["N", 0.5403, 0.4513, 0.8315], ["Al", 0.4326, 0.0849, 0.731], ["Al", 0.3614, 0.6117, 0.7516], ["N", 0.9057, 0.9757, 0.5912], ["O", 0.6742, 0.1038, 0.3728], ["Al", 0.9136, 0.774, 0.7273], ["Al", 0.1902, 0.5513, 0.654], ["O", 0.9153, 0.6296, 0.3491], ["Al", 0.4994, 0.4512, 0.7545], ["O", 0.0349, 0.166, 0.7675], ["O", 0.8594, 0.5406, 0.4767], ["Al", 0.7769, 0.7912, 0.4013], ["Al", 0.4956, 0.6036, 0.6439], ["Al", 0.7822, 0.4928, 0.3064], ["N", 0.8495, 0.8985, 0.7184], ["Al", 0.2228, 0.8453, 0.5183], ["O", 0.1209, 0.9402, 0.51], ["Al", 0.5528, 0.2881, 0.8263], ["N", 0.5388, 0.471, 0.6818], ["O", 0.0185, 0.4526, 0.811], ["Al", 0.3081, 0.0214, 0.6249], ["O", 0.4525, 0.2007, 0.3219], ["O", 0.7207, 0.9425, 0.795], ["Al", 0.0155, 0.8466, 0.8406], ["Al", 0.6173, 0.2797, 0.6017], ["O", 0.1457, 0.0067, 0.6096], ["O", 0.3565, 0.9594, 0.7844], ["Al", 0.8816, 0.0882, 0.536], ["O", 0.2216, 0.2433, 0.8591], ["Al", 0.2187, 0.8152, 0.7417], ["Al", 0.4593, 0.1993, 0.2514], ["O", 0.9483, 0.9678, 0.852], ["N", 0.8765, 0.6676, 0.668], ["Al", 0.052, 0.1564, 0.8384], ["Al", 0.7025, 0.7879, 0.7644], ["Al", 0.9973, 0.8707, 0.5657], ["O", 0.5368, 0.1056, 0.2297], ["O", 0.4941, 0.1483, 0.8687], ["O", 0.5475, 0.6934, 0.5126], ["Al", 0.5631, 0.8425, 0.4775], ["Al", 0.3463, 0.7146, 0.3116], ["N", 0.6758, 0.8834, 0.417], ["O", 0.9687, 0.2916, 0.3113], ["N", 0.1625, 0.6106, 0.3136], ["O", 0.7804, 0.6793, 0.7814], ["O", 0.4996, 0.703, 0.322], ["N", 0.1675, 0.3688, 0.382], ["Al", 0.8522, 0.0668, 0.7443], ["O", 0.3634, 0.6148, 0.6804], ["Al", 0.4594, 0.5126, 0.5234], ["O", 0.1646, 0.5311, 0.5854], ["Al", 0.0822, 0.5307, 0.7446], ["Al", 0.2523, 0.3274, 0.432], ["O", 0.6656, 0.3384, 0.4156], ["O", 0.7738, 0.7975, 0.3287], ["O", 0.8108, 0.0912, 0.675], ["O", 0.6674, 0.8722, 0.905], ["Al", 0.3509, 0.4134, 0.8447], ["N", 0.3842, 0.4577, 0.5914], ["O", 0.939, 0.8162, 0.4247], ["O", 0.6963, 0.4651, 0.5863], ["O", 0.8944, 0.6713, 0.8698], ["O", 0.3157, 0.4135, 0.7649], ["Al", 0.0267, 0.6789, 0.6365], ["N", 0.4169, 0.883, 0.4836], ["Al", 0.3189, 0.167, 0.3739], ["O", 0.4056, 0.8106, 0.2455], ["O", 0.1365, 0.8637, 0.2847], ["Al", 0.0558, 0.6885, 0.2991], ["Al", 0.7329, 0.1956, 0.6937], ["O", 0.1092, 0.6413, 0.8941], ["Al", 0.5291, 0.0042, 0.5399], ["N", 0.1769, 0.9166, 0.8794], ["Al", 0.8341, 0.3739, 0.4459], ["N", 0.683, 0.9666, 0.5322], ["Al", 0.5746, 0.1946, 0.3685], ["Al", 0.1296, 0.0131, 0.2722], ["Al", 0.7891, 0.9832, 0.8601], ["O", 0.9814, 0.485, 0.4067], ["O", 0.7298, 0.3409, 0.6617], ["O", 0.912, 0.5684, 0.2531], ["O", 0.2877, 0.42, 0.4938], ["Al", 0.3434, 0.8951, 0.4188], ["O", 0.933, 0.0441, 0.474], ["Al", 0.0732, 0.2152, 0.3414], ["O", 0.5834, 0.4726, 0.4958], ["O", 0.6475, 0.6082, 0.3978], ["Al", 0.3878, 0.3339, 0.6403], ["O", 0.0599, 0.8183, 0.7721], ["O", 0.0677, 0.7448, 0.5715], ["Al", 0.6119, 0.6341, 0.3278], ["O", 0.2755, 0.1121, 0.2276], ["O", 0.3541, 0.9424, 0.5739], ["Al", 0.8431, 0.9611, 0.2984], ["O", 0.3053, 0.5345, 0.8642], ["N", 0.6985, 0.9981, 0.2851], ["Al", 0.5838, 0.4412, 0.4264], ["Al", 0.1563, 0.3009, 0.7242], ["N", 0.2481, 0.6731, 0.7799], ["Al", 0.1832, 0.5824, 0.8457], ["O", 0.9771, 0.0119, 0.2542], ["O", 0.1886, 0.138, 0.4282], ["N", 0.0865, 0.4046, 0.7003], ["Al", 0.7398, 0.5513, 0.833], ["Al", 0.6973, 0.8098, 0.5587], ["Al", 0.7876, 0.9208, 0.6519], ["Al", 0.5681, 0.9729, 0.2355], ["O", 0.0623, 0.2348, 0.565], ["Al", 0.7174, 0.5066, 0.6575], ["O", 0.4128, 0.8557, 0.3605], ["Al", 0.0789, 0.455, 0.3556], ["Al", 0.982, 0.6587, 0.4195], ["O", 0.8947, 0.1751, 0.8576], ["O", 0.799, 0.2063, 0.7603], ["O", 0.2804, 0.9677, 0.6928], ["O", 0.5565, 0.0791, 0.6921], ["Al", 0.0786, 0.1223, 0.6144], ["N", 0.1329, 0.6691, 0.688], ["Al", 0.3439, 0.0054, 0.8492], ["O", 0.4002, 0.0742, 0.405], ["O", 0.7265, 0.3123, 0.3136], ["O", 0.2069, 0.2364, 0.6663], ["N", 0.6366, 0.7674, 0.6266], ["O", 0.5059, 0.3525, 0.2171], ["Al", 0.2047, 0.4106, 0.5586], ["O", 0.435, 0.2078, 0.6224], ["Al", 0.5951, 0.906, 0.354], ["Al", 0.7559, 0.5628, 0.5258], ["O", 0.7449, 0.3841, 0.8284], ["O", 0.8177, 0.7418, 0.5386], ["H", 0.3283, 0.8151, 0.2284], ["H", 0.9247, 0.5152, 0.2252], ["H", 0.2736, 0.1907, 0.2107], ["H", 0.5589, 0.4346, 0.2402], ["H", 0.1731, 0.9653, 0.9137], ["H", 0.1543, 0.7434, 0.8994], ["H", 0.5708, 0.8108, 0.8952], ["H", 0.9602, 0.639, 0.8846]]}, "definitions": "The barrier for holes is the channel's valence edge less the insulator's, and that for electrons is the insulator's conduction edge less the channel's. By our own rule, the glass's valence edge passes over one filled level for every 20 anions, which in oxides usually puts it 0.2 to 0.7 eV under the highest, and with nitrogen can put it further. Its conduction edge passes over up to as many empty levels that are spread over fewer than ten atoms.", "run_times": ["r²SCAN and HSE06 on the channel in our DFT code, 2 runs (3 to 12 atoms): 22 to 28 s each on 16 vCPUs (AMD EPYC, Intel Xeon).", "melt, quench and vibrations of the glass with PET-MAD, 6 runs (130 atoms): 1,934 to 3,005 s each on 4 vCPUs (AMD EPYC).", "r²SCAN relaxation of the glass in our DFT code, 6 runs (130 atoms): 76 to 394 s each on 16 vCPUs (AMD EPYC, Intel Xeon).", "levels of the glass in our DFT code, once with HSE06 and twice with dielectric-dependent PBE0, 6 runs (130 atoms): 138 to 437 s each on 16 vCPUs (AMD EPYC, Intel Xeon).", "melt and quench of the film with PET-MAD, 16 runs (151 atoms): 1,506 to 2,755 s each on 4 vCPUs (AMD EPYC, Intel Xeon).", "relaxation of the sheet on the film with PET-MAD and D3, 16 runs (187 atoms): 468 to 978 s each on 4 vCPUs (AMD EPYC, Intel Xeon).", "r²SCAN+rVV10 relaxation of the stack in our DFT code, 16 runs (187 atoms): 49 to 110 s each on 16 vCPUs (AMD EPYC, Intel Xeon)."]}